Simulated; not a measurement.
{"material": "amorphous Hf₅₁Zr₃₉Ti₁₀ oxide", "family": "amorphous high-κ oxides", "design": {"base": "Hf", "second": "Ti", "second_percent": 10, "third": "Zr", "third_percent": 39, "fourth": null, "fourth_percent": 0, "nitrogen": 0}, "nominal_atomic_percent": {"Hf": 17.0, "O": 66.67, "Ti": 3.33, "Zr": 13.0}, "method": "The learned potential PET-MAD-S 1.6 cooled 6 melts of about 100 atoms (starting temperature 4100 to 4500 K) at 90 to 280 K/ps, with its pressure corrected to DFT's, to 45% of their starting temperature, and then to 300 K in a few ps. r²SCAN+rVV10 then relaxed each glass's atoms and volume at 0 K. Springs kept the hot anions from pairing. So fast a quench leaves more disorder than a real glass has, and the composition may really crystallise or unmix. VASP then calculated the cells in r²SCAN+rVV10 at one k-point, without spin. A cell counts as relaxed if no force is over 0.15 eV/Å. A learned potential proposes how the ions follow a strain or a field, and directions in which it slides are pinned. That can leave one cell's modulus a fifth too high. The moduli are Voigt's averages, an upper bound. Neighbours are counted within 1.32 times the cation's usual distance to its three nearest anions, and their means are over the cations. The mean bond length averages each kind of bond's median. The formation energy is from the elements' crystals and molecules, whose runs had their own cutoff and k-meshes, with no correction. The electrons' responses are plain r²SCAN's. The spectrum is of independent electrons on a finer mesh, with the empty bands raised by HSE06's shift. Tauc's line is fitted where α is 30,000 to 200,000 per cm, and no gap is given where it ends well below the cells' lowest transitions. The index is at 633 nm, from ε∞ in a finite field, with that spectrum's dispersion.", "check_against_measurements": {"summary": "Against measurements on dense films and bulk glasses of oxides and oxynitrides, this method's mean error, and its root-mean-square error in a change, were: density 1% low and 5% (45 cases); Young's modulus 18% low and 21% (29 cases); index 1% high and 3% (34 cases); dielectric constant κ 3% low and 37% (76 cases); Tauc gap 13% low and 23% (31 cases, and 1 with no value). Over amorphous materials of all sorts, they were 1% high and 2% for 50 bond lengths, and 1% high and 13% for 53 coordination numbers. No formation energy or thermal conductivity was compared.", "properties": {"density": {"bar": "met", "least_change_taken_as_resolved": "12%"}, "Young's modulus": {"bar": "missed, with an error in a change of 21% (23% among films), against a bar of 11% and 64% for predicting no change", "least_change_taken_as_resolved": "26%"}, "refractive index": {"bar": "missed, with an error in a change of 4.1% among films, against a bar of 3.5% and 19% for predicting no change", "least_change_taken_as_resolved": "7%"}, "dielectric constant κ": {"bar": "missed, with an error in a change of 37% (45% among films), against a bar of 15% and 90% for predicting no change", "least_change_taken_as_resolved": "57%"}, "Tauc gap": {"bar": "missed, with an error in a change of 23%, against a bar of 9% and 39% for predicting no change", "least_change_taken_as_resolved": "26%"}, "mean bond length": {"bar": "missed, with an error in a change of 2.7% among films, against a bar of 2% and 22% for predicting no change", "least_change_taken_as_resolved": "4%"}, "mean coordination number": {"bar": "missed, with an error in a change of 13% (15% among films), against a bar of 10% and 69% for predicting no change", "least_change_taken_as_resolved": "17%"}}}, "known_limit": "In the comparison with measurements, five of nine films with much La or Zr had a calculated κ of 1.6 to 1.8 times the measured one, though two of LaLuO₃ had a third too little. So a rise in κ that comes from adding either may not be real.", "density_g_per_cm3": {"mean": 7.359, "standard_error": 0.103, "cells": 6}, "youngs_modulus_gpa": {"mean": 135.603, "standard_error": 9.359, "cells": 6}, "refractive_index": {"mean": 2.153, "standard_error": 0.012, "cells": 4}, "static_dielectric_constant": {"mean": 22.77, "standard_error": 2.197, "cells": 4}, "tauc_gap_ev": {"mean": 4.627, "standard_error": 0.093, "cells": 4}, "mean_coordination": {"mean": 6.39, "standard_error": 0.054, "cells": 6}, "mean_bond_length_angstrom": {"mean": 2.106, "standard_error": 0.003, "cells": 6}, "formation_energy_ev_per_atom": {"mean": -3.65, "standard_error": 0.006, "cells": 6}, "reuss_lower_bound_on_youngs_modulus_gpa": 113.329, "neighbours": {"Hf": {"O": {"number": 6.412, "median_distance_angstrom": 2.113}}, "O": {"Hf": {"number": 1.635, "median_distance_angstrom": 2.113}, "Ti": {"number": 0.278, "median_distance_angstrom": 1.937}, "Zr": {"number": 1.282, "median_distance_angstrom": 2.134}}, "Ti": {"O": {"number": 5.55, "median_distance_angstrom": 1.937}}, "Zr": {"O": {"number": 6.577, "median_distance_angstrom": 2.134}}}, "spectrum": {"note": "Near and below the gap it includes the defect states that so fast a quench leaves.", "photon_energy_ev": [3.6, 4.1, 4.6, 5.1, 5.6, 6.1, 6.6, 7.1, 7.6], "epsilon_2": [0.0, 0.0, 0.016, 0.253, 0.917, 1.755, 2.766, 4.012, 5.049]}, "notes_on_the_results": {"remarks": ["1 of the 6 melts showed Bragg peaks at first, and ended amorphous only when cooled again, faster.", "HSE06's highest filled and lowest empty levels at Γ, which may be a defect's, lie 4.63, 4.62, 4.54, 4.79 eV apart in the cells. It puts the six levels on each side of the gap 1.24 eV further apart, on average, than r²SCAN does.", "Tauc's line is fitted to the cells' mean r²SCAN spectrum of independent electrons, raised by that much, where α is 30,000 to 200,000 cm⁻¹. α first reaches 10,000 cm⁻¹ at 4.90 eV and 100,000 cm⁻¹ at 5.65 eV.", "The cells' own indices are 2.176, 2.170, 2.135, 2.129, and those cells' mean density is 7.332 g/cm³."]}, "run_times": ["melt and quench on the learned potential PET-MAD-S 1.6 (with VASP's single points, to correct its pressure), 6 runs (99 to 102 atoms): 6,992 to 10,559 s each on 4 vCPUs (AMD EPYC).", "r²SCAN+rVV10 relaxation in VASP, 6 runs (99 to 102 atoms): 496 to 1,968 s each on 16 vCPUs (AMD EPYC, Intel Xeon).", "r²SCAN response to a field in VASP, 4 runs (99 to 102 atoms): 1,335 to 2,331 s each on 16 vCPUs (AMD EPYC).", "r²SCAN+rVV10 force constants in VASP, 4 runs (99 to 102 atoms): 748 to 1,079 s each on 16 vCPUs (AMD EPYC, Intel Xeon).", "r²SCAN+rVV10 elastic constants in VASP, 6 runs (99 to 102 atoms): 990 to 3,731 s each on 16 vCPUs (AMD EPYC).", "HSE06 levels in VASP, 4 runs (99 to 102 atoms): 290 to 341 s each on 16 vCPUs (AMD EPYC, Intel Xeon).", "r²SCAN optical spectrum in VASP, 4 runs (99 to 102 atoms): 870 to 1,063 s each on 16 vCPUs (AMD EPYC)."]}